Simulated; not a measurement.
{"formula": "Cr8O21", "space_group": "P-1", "property": "magnetic ground state among collinear orders", "method": {"name": "r²SCAN+U (U = 1 eV on Cr)", "program": "dft", "known_error": "On oxides and halides with a U in our tests, it told rightly whether a magnet has a net moment or is an antiferromagnet in 158 of 184, missed measured ordered moments by 0.3 μB on average, and gave an order to 10 of 11 that really have none. Its competing phases and elements may have used one too. Put on one zero, their energies agreed within 0.13 meV per atom in nine of ten, but about one magnetic run in fifty ended in another state."}, "notes": ["The moments are spins alone, and a site's is that within a sphere whose radius is about 0.4 of its atom's shortest bond.", "A label such as Cr2 counts that element's sites, in the structure's order.", "In our tests on oxides, the gap in r²SCAN with a U missed measured ones by 0.5 eV on average, and was about as often too wide as too narrow."], "caution": "Some of these results are doubtful; see the notes after them.", "structure": {"cell": {"a": 5.343, "b": 6.605, "c": 12.252, "alpha": 74.7, "beta": 89.04, "gamma": 77.05}, "sites": [["Cr", "2i", 0.1344, 0.3856, 0.2449], ["Cr", "2i", 0.2059, 0.166, 0.6012], ["Cr", "2i", 0.2362, 0.763, 0.0246], ["Cr", "2i", 0.3658, 0.6379, 0.5758], ["O", "1a", 0, 0, 0], ["O", "2i", 0.062, 0.7263, 0.4763], ["O", "2i", 0.1528, 0.5826, 0.703], ["O", "2i", 0.1156, 0.5503, 0.1061], ["O", "2i", 0.1485, 0.1429, 0.7288], ["O", "2i", 0.2373, 0.1447, 0.2455], ["O", "2i", 0.3353, 0.931, 0.5791], ["O", "2i", 0.3173, 0.7122, 0.9094], ["O", "2i", 0.3293, 0.4529, 0.3238], ["O", "2i", 0.4145, 0.3395, 0.5582], ["O", "2i", 0.4774, 0.7851, 0.087]], "relaxed_in": "r²SCAN+U (U = 1 eV on Cr)", "starting_structure": "a calculated one from the Materials Project"}, "values": {"magnetic_order": "antiferromagnetic", "kind_of_order_is_decided_in_this_method": true, "net_moment_μB_per_formula_unit": 0.0, "site_moments_μB": {"Cr2": [0.04, -0.04], "Cr4": [2.27, -2.27], "O2": [0.04, -0.04], "O3": [0.03, -0.03], "O7": [0.03, -0.03], "O9": [0.04, -0.04]}, "list_of_orders": [{"order": "the ground state's order (spins opposed in none of the Cr4–Cr4 pairs at 3.06 Å, none at 5.16 Å, all at 5.22 Å and none at 10.14 Å)", "energy_meV_per_magnetic_atom": -14.4}, {"order": "spins opposed in none of the Cr4–Cr4 pairs at 3.06 Å, none at 5.16 Å, all at 5.22 Å and all at 10.14 Å", "energy_meV_per_magnetic_atom": -14.4}, {"order": "spins opposed in all of the Cr4–Cr4 pairs at 3.06 Å, none at 5.16 Å, none at 5.22 Å and all at 10.14 Å", "energy_meV_per_magnetic_atom": -10.9}, {"order": "spins opposed in all of the Cr4–Cr4 pairs at 3.06 Å, none at 5.16 Å, none at 5.22 Å and none at 10.14 Å", "energy_meV_per_magnetic_atom": -10.9}, {"order": "parallel spins", "energy_meV_per_magnetic_atom": 0}]}, "ground_state": {"method": "r²SCAN+U", "program": "dft", "energy_above_hull_meV_per_atom": 38}, "notes_on_the_results": {"notes": ["By their coarse meshes of k-points, the list's energies can be several meV off.", "Spins are parallel out to 5.17 Å, and opposed in all of the Cr4–Cr4 pairs at 5.22 Å and in all at 5.34 Å. The spins form alternating (102) layers, 3.8 Å apart.", "This is the lowest state found from 17 collinear starts. The list's distances and energies, per magnetic atom, are from rougher runs with fewer k-points, on the structure relaxed from parallel spins. With the two compared states relaxed and with the full k-points, this state lies 15.0 meV per magnetic atom below parallel spins. The list leaves out further states, from −8.4 up. The atoms that count as magnetic here are 1/4 of the Cr."]}}